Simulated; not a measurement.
{"formula": "BiAs3S6", "space_group": "P2_1/m", "property": "band gap under pressure", "method": {"name": "r²SCAN+rVV10, from cells of slightly less and more volume with the shape and atoms relaxed, at 0 K", "program": "dft", "known_error": "In our tests of r²SCAN on nine mostly stiff crystals without moments, the gap's dE/d ln V was on average 1.0 eV from the measured one and its dE/dP 7 meV per GPa, though a soft crystal's error per GPa can be many times that."}, "notes": ["Its molecules, chains or layers are only weakly bound to one another, so the modulus, and any slope per GPa, is rough.", "The slopes leave out spin–orbit coupling, which can change them."], "caution": "Some of these results are doubtful; see the notes after them.", "values": {"gap_slope_with_pressure_meV_per_GPa": 19.3, "gap_slope_with_log_volume_eV": -0.54, "least_direct_gap_slope_with_log_volume_eV": 0.19, "hydrostatic_bulk_modulus_GPa": 27.9}, "structure": {"cell": {"a": 11.305, "b": 3.684, "c": 11.521, "beta": 108.84}, "sites": [["Bi", "2e", 0.1751, 0.25, 0.0098], ["As", "2e", 0.3634, 0.25, 0.4468], ["As", "2e", 0.6052, 0.25, 0.1347], ["As", "2e", 0.9177, 0.25, 0.6611], ["S", "2e", 0.1402, 0.25, 0.4805], ["S", "2e", 0.2471, 0.25, 0.8016], ["S", "2e", 0.5612, 0.25, 0.4012], ["S", "2e", 0.603, 0.25, 0.9392], ["S", "2e", 0.7458, 0.25, 0.7227], ["S", "2e", 0.9775, 0.25, 0.1246]], "relaxed_in": "r²SCAN+rVV10", "starting_structure": "a calculated one from the Alexandria database"}, "ground_state": {"method": "r²SCAN+rVV10", "program": "dft", "energy_above_hull_meV_per_atom": 59, "band_gap_eV": 0.99, "band_gap_with_spin_orbit_eV": 0.9, "magnetic_order": "none"}, "notes_on_the_results": {"notes": ["With 2% less and more volume (steps of 0.02 in ln V), and the shape and atoms relaxed, the pressure changes by +0.61 and −0.51 GPa, which is a bulk modulus of 27.9 GPa. Each 1% of volume changes a by 0.33%, b by 0.11% and c by 0.60%, and the angles too.", "The r²SCAN+rVV10 gap changes by +9 meV when squeezed and by −13 meV when stretched, so dE/d ln V is −0.54 eV and dE/dP is 19.3 meV per GPa.", "The least direct gap changes by −3 meV when squeezed and by +4 meV when stretched, so its dE/d ln V is 0.19 eV and its dE/dP is −6.9 meV per GPa.", "Its elastic constants didn't settle whether the structure is mechanically stable, and these results are for it with its symmetry kept.", "A slope of under 1 eV in the volume is within the method's error, so even its sign is unsure.", "The remaining notes are on the crystal's structure and ground state.", "Spin–orbit coupling narrows the gap in r²SCAN+rVV10 little, if at all. In our tests on such compounds of Pb, Bi or Po, that gap was typically 20 to 30% narrower than HSE06's, which may itself be too wide."]}, "run_times": {"this_property": ["r²SCAN+rVV10 relaxation in a fixed cell, 9 runs (20 atoms, 90 k-points): from 26 s (4 steps) to 56 s (9 steps) on 16 vCPUs (AMD EPYC), summing to 6.0 min.", "r²SCAN+rVV10 single point with band energies, 3 runs (20 atoms, bands at 35 k-points): from 8 s to 12 s (both of those: 24 k-points) on 16 vCPUs (AMD EPYC), summing to 30 s.", "Together these used 1.7 vCPU-hours."]}}